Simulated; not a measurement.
{"formula": "CaY4Cu5", "space_group": "P4/mmm", "property": "electric field gradients and quadrupole couplings", "method": {"name": "r²SCAN", "program": "dft", "known_error": "In our tests on 74 crystals, 83 quadrupole couplings of various elements lay typically 10% from the measured ones, and within 25% four times in five, though small ones can be far off."}, "notes": ["The gradients are for atoms at rest. Vzz is the tensor's principal value of largest size. A coupling is the size of eQVzz/h, for the isotope's tabulated quadrupole moment Q (Stone, IAEA, INDC(NDS)-0833, 2021). A site's number counts its element's sites in the structure's order."], "caution": "Some of these results are doubtful; see the notes after them.", "structure": {"cell": {"a": 3.477, "c": 17.415}, "sites": [["Ca", "1a", 0, 0, 0], ["Y", "2g", 0, 0, 0.2024], ["Y", "2g", 0, 0, 0.4009], ["Cu", "1d", 0.5, 0.5, 0.5], ["Cu", "2h", 0.5, 0.5, 0.1122], ["Cu", "2h", 0.5, 0.5, 0.3009]], "relaxed_in": "r²SCAN", "starting_structure": "a calculated one from the Alexandria database"}, "values": {"sites": {"Ca": {"Vzz_1e21_V_per_m2": -1.16, "asymmetry": 0.0, "isotope": "43Ca", "quadrupole_coupling_size_MHz": 1.15, "highest_NQR_line_MHz": 0.246}, "Y1": {"Vzz_1e21_V_per_m2": 0.76, "asymmetry": 0.0}, "Y2": {"Vzz_1e21_V_per_m2": null}, "Cu1": {"Vzz_1e21_V_per_m2": 0.04}, "Cu2": {"Vzz_1e21_V_per_m2": -0.29, "asymmetry": 0.0, "Vzz_axis": "along c", "isotope": "63Cu", "quadrupole_coupling_size_MHz": 1.56, "highest_NQR_line_MHz": 0.781}, "Cu3": {"Vzz_1e21_V_per_m2": -0.66, "asymmetry": 0.0, "Vzz_axis": "along c (towards a neighbouring Cu)", "isotope": "63Cu", "quadrupole_coupling_size_MHz": 3.51, "highest_NQR_line_MHz": 1.76}}}, "ground_state": {"method": "r²SCAN", "program": "dft", "energy_above_hull_meV_per_atom": 40, "magnetic_order": "none"}, "notes_on_the_results": {"notes": ["In 10²¹ V/m², Vzz comes out as +0.29 (asymmetry 0.00) at Y2. That isn't given as a value, since it changes much with the k-points.", "At Cu1, a coarser mesh of k-points changes the gradient by 99%.", "By Löwdin's projections, Cu1's d orbitals hold 9.70 electrons, and dxy + dx²−y² − (dxz + dyz)/2 − dz² is 0.00, with z along the axis of Vzz; Cu2's d orbitals hold 9.73 electrons, and dxy + dx²−y² − (dxz + dyz)/2 − dz² is −0.01, with z along the axis of Vzz; Cu3's d orbitals hold 9.70 electrons, and dxy + dx²−y² − (dxz + dyz)/2 − dz² is 0.00, with z along the axis of Vzz. These counts move charge from anions to cations, so they compare only between sites with like neighbours, and to about 0.03 electron. A positive imbalance makes Vzz more positive, but uneven p orbitals, which aren't counted, often outweigh it.", "At Ca and Y1, a coarser mesh of k-points may change the gradient by up to a quarter, or by 0.04 × 10²¹ V/m² where it is small.", "At Cu1 the asymmetry comes out as 0.00, with Vzz along c, and 63Cu's coupling and highest NQR line as 0.195 and 0.098 MHz. Only Vzz is given as a value, and it shows only that the gradient is near zero, since in a metal so small a one may be mostly the k-mesh's noise."]}, "run_times": {"this_property": ["r²SCAN single point with electric field gradients, 2 runs (10 atoms): 11 s (900 k-points) and 21 s (1,944 k-points) on 16 vCPUs (AMD EPYC).", "r²SCAN single point (10 atoms, 392 k-points): 39 s on 4 vCPUs (AMD EPYC).", "Together these used 11 vCPU-minutes."]}}